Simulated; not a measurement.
{"formula": "C9H5ClN2O2", "space_group": "P-1", "property": "Bader charges", "method": {"name": "r²SCAN+rVV10, with Bader's analysis of the density", "program": "our DFT code", "known_error": "In our tests on over 100 crystals, our DFT code's and VASP's mean charges of an element differed by 0.01 e in the median, and by about 0.3 e at most, in perchlorates, where our DFT code's match a calculation with all the electrons."}, "notes": ["Sites are numbered by element in the order of the structure's list, and are given only where an element's atoms differ by 0.05 e or more.", "A Bader charge is not an oxidation state: in a salt it's usually smaller, and in an alloy it also counts how the atoms share the space.", "Our own script averages the atoms' charges, and gives any maximum of the density on a bond between two like atoms of a non-metal or metalloid to those atoms.", "The remaining notes are on the crystal's structure and ground state.", "In a crystal of molecules, the gap in r²SCAN+rVV10 was typically 35 to 45% narrower than by G₀W₀ in our tests."], "structure": {"cell": {"a": 6.562, "b": 6.68, "c": 9.586, "alpha": 82.83, "beta": 75.97, "gamma": 71.61}, "sites": [["C", "2i", 0.0263, 0.1745, 0.2924], ["C", "2i", 0.0364, 0.7035, 0.1322], ["C", "2i", 0.0396, 0.7448, 0.9824], ["C", "2i", 0.1166, 0.6275, 0.3398], ["C", "2i", 0.1482, 0.2866, 0.7651], ["C", "2i", 0.1684, 0.2177, 0.052], ["C", "2i", 0.1828, 0.7885, 0.7315], ["C", "2i", 0.2186, 0.7483, 0.8709], ["C", "2i", 0.3675, 0.2289, 0.7994], ["H", "2i", 0.0574, 0.1442, 0.4005], ["H", "2i", 0.2252, 0.5766, 0.414], ["H", "2i", 0.3809, 0.7198, 0.8922], ["H", "2i", 0.4719, 0.0721, 0.7649], ["H", "2i", 0.4541, 0.3436, 0.75], ["O", "2i", 0.21, 0.6485, 0.1979], ["O", "2i", 0.3502, 0.2303, 0.9532], ["N", "2i", 0.0954, 0.3353, 0.6321], ["N", "2i", 0.1988, 0.1785, 0.1849], ["Cl", "2i", 0.4016, 0.7874, 0.5873]], "relaxed_in": "r²SCAN+rVV10", "starting_structure": "a measured one from the Crystallography Open Database"}, "values": {"mean_charges_e": {"C": 0.5, "H": 0.11, "O": -1.14, "N": -1.27, "Cl": -0.24}, "charges_of_unlike_sites_e": {"C1": 0.6, "C2": 0.45, "C3": 0.04, "C4": 1.17, "C5": 0.48, "C6": 1.21, "C7": 0.05, "C8": 0.02, "C9": 0.46, "H1": 0.09, "H2": 0.17, "H3": 0.13, "H4": 0.11, "H5": 0.07}, "mean_basin_volumes_Å3": {"C": 8.3, "H": 5.9, "O": 14.2, "N": 15.7, "Cl": 29.5}}, "ground_state": {"method": "r²SCAN+rVV10", "program": "our DFT code", "energy_above_hull_meV_per_atom": 359, "magnetic_order": "none"}, "notes_on_the_results": {"notes": ["The remaining notes are on the crystal's structure and ground state.", "Its volume ends 7% smaller than in the measured structure from which it began. The calculation leaves out thermal and zero-point expansion."]}, "run_times": {"this_property": ["Our DFT code, r²SCAN+rVV10 single point with Bader charges (38 atoms, 120 k-points): 20 s on 16 vCPUs (AMD EPYC)."]}}